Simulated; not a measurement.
{"formula": "Ti2InC", "space_group": "P6_3/mmc", "property": "the elastic constants, and the bulk, shear and Young's moduli", "method": {"name": "small strains, starting from the crystal as relaxed in r²SCAN+rVV10", "program": "our DFT code", "run_in": "r²SCAN+rVV10", "as_run": ["Our DFT code strained the relaxed crystal, in r²SCAN+rVV10."], "in_general": "The cell is strained slightly along each independent direction, its atoms are relaxed, and the elastic constants are read from the stresses, in the ground state's own method and magnetic order. The moduli are Hill's means for a dense polycrystal at 0 K. They say how a perfect crystal gives at first, and nothing of when it yields or breaks. Our DFT code, VASP or ABINIT gives the forces and stresses, and our own scripts fit the constants to them. Outside our DFT code they also relax the atoms, and they correct VASP's stress for its cutoff."}, "notes": ["Our DFT code strained the relaxed crystal, in r²SCAN+rVV10."], "values": {"bulk_modulus_in_GPa": 142, "shear_modulus_in_GPa": 109, "Young's_modulus_in_GPa": 260}, "structure": {"cell": {"a": 3.124, "c": 14.088}, "sites": [["Ti", "4f", "1/3", "2/3", 0.5788], ["In", "2c", "1/3", "2/3", 0.25], ["C", "2a", 0, 0, 0]], "relaxed_in": "r²SCAN+rVV10", "starting_structure": "a calculated one from the Materials Project"}, "notes_on_the_results": {"notes": ["Elastic constants in GPa (atoms relaxed under strains of about 2%, x along a and y in the plane of a and b): C₁₁ = 312, C₁₂ = 72.5, C₁₃ = 60.3, C₃₃ = 274, C₄₄ = 96.5.", "A polycrystal, by Hill's mean: bulk modulus 142 GPa, shear modulus 109 GPa, Young's modulus 260 GPa, Poisson's ratio 0.20."]}, "run_times": {"this_calculation": ["Our DFT code, r²SCAN+rVV10 relaxation in a fixed cell for the elastic constants, 4 runs (8 atoms, 2,420 k-points): from 22 s (3 steps) to 5.3 min (5 steps) on 16 vCPUs, summing to 7.2 min."]}}